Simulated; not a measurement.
{"formula": "Y4AsSe3", "space_group": "Pm-3m", "property": "vacancy", "of": {"defect": "Se vacancy", "charge": 0}, "method": {"name": "r²SCAN supercell, relaxed in a fixed cell", "program": "dft", "known_error": "In 25 pure metals the vacancy's energy was 0.3 eV from the measured one on average and up to 1.1 eV off; no alloy or metallic compound was checked, and of magnetic compounds only two oxides, whose O vacancies were 0.3 and 0.9 eV too high."}, "notes": ["It is in a supercell of 48 atoms that repeats every 10.0 Å.", "Its cell was run without spin, so no moment was looked for.", "In the compound the chemical potential of Se is at most its element's, and wherever it is lower, the vacancy costs less by as much."], "caution": "Some of these results are doubtful; see the notes after them.", "values": {"formation_energy_with_its_atom_put_in_its_element_eV": 4.35, "the_same_with_no_atom_moved_eV": 4.42, "element_as": "trigonal Se (space group P3_121)", "change_of_net_moment_muB": null}, "structure": {"cell": {"a": 5.772}, "sites": [["Y", "1a", 0, 0, 0], ["Y", "3c", 0, 0.5, 0.5], ["As", "1b", 0.5, 0.5, 0.5], ["Se", "3d", 0.5, 0, 0]], "relaxed_in": "r²SCAN", "starting_structure": "a calculated one from the Alexandria database"}, "ground_state": {"method": "r²SCAN", "program": "dft", "energy_above_hull_meV_per_atom": 4, "magnetic_order": "none"}, "notes_on_the_results": {"notes": ["The energy with no atom moved is rough, since it adds the gain by relaxing as found on the relaxation's coarser k-points.", "Relaxing moves the nearest atoms: 6 Y by up to 0.10 Å inwards.", "The final run's finer k-points raised the vacancy's energy by 0.27 eV, which is included. A learned potential (PET-OMat) gave DFT its first guess, and found no other low minimum by pushing the atoms around this vacancy."]}, "run_times": {"this_property": ["The learned potential PET-OMat, relaxations of a supercell with a vacancy (47 atoms, 1 defect position): 26 s on 16 vCPUs (AMD EPYC).", "r²SCAN relaxation in a fixed cell, 2 runs (18 k-points, 4 steps): 17 s (48 atoms) and 37 s (47 atoms) on 16 vCPUs.", "r²SCAN single point, 2 runs (8 atoms): 4 s (108 k-points) and 38 s (864 k-points) on 4 vCPUs (AMD EPYC).", "r²SCAN single point, 2 runs (47 atoms): 19 s (18 k-points) and 61 s (144 k-points) on 16 vCPUs.", "Together these used 45 vCPU-minutes.", "Its runs, timed or not, include those on the perfect crystal, but not any shared ones behind its element's energy."]}}